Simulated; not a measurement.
{"formula": "BaCu2As4", "space_group": "Fddd", "property": "relaxed structure and formation energy", "method": {"name": "r²SCAN", "program": "dft", "known_error": "On compounds other than oxides and halides in our tests, it missed measured formation enthalpies by 0.06 eV per atom and volumes by 1.6% on average. Its competing phases and elements may have used any of our builds. Put on one zero, their energies agreed within 0.13 meV per atom in nine of ten, but about one magnetic run in fifty ended in another state."}, "notes": ["A learned potential took the relaxation's first steps, and DFT finished it. No distortion of lower symmetry was looked for, except any that an order of spins or orbitals brings, so the crystal may be unstable against one.", "The hull is built from a list of measured and predicted phases of these elements, in the same method. Most of those were relaxed by a learned potential and then loosely by DFT, which in a few left the potential's cell as it was.", "In our tests the cohesive energies of 22 transition metals missed by 0.4 eV per atom on average, and a compound carries its elements' errors in proportion.", "The states at the Fermi level are averaged over about 0.1 eV.", "The formation energy is relative to bcc Ba, fcc Cu and black As (not its usual form).", "Our list of phases has no other structure of this formula, so none was compared."], "structure": {"origin_choice": 2, "cell": {"a": 5.827, "b": 10.569, "c": 20.245}, "sites": [["Ba", "8a", 0.125, 0.125, 0.125], ["Cu", "16g", 0.125, 0.125, 0.4994], ["As", "32h", 0.0606, 0.31, 0.568]], "relaxed_in": "r²SCAN", "before_relaxation": {"source": "a calculated one, made by putting other elements into a structure from the Materials Project or the Crystallography Open Database and relaxing it with the learned potential PET-OMat", "space_group": "Fddd", "origin_choice": 2, "cell": {"a": 5.809, "b": 10.736, "c": 20.71}, "sites": [["Ba", "8a", 0.125, 0.125, 0.125], ["Cu", "16g", 0.125, 0.125, 0.5008], ["As", "32h", 0.0623, 0.3096, 0.5684]]}}, "values": {"formation_energy_eV_per_atom": -0.471, "energy_above_hull_meV_per_atom": 0, "cohesive_energy_eV_per_atom": 3.51, "band_gap_eV": 0.0, "states_at_fermi_level_per_eV_per_atom": 0.24, "unenhanced_sommerfeld_coefficient_mJ_per_K2_per_mol_of_atoms": 0.56, "density_g_per_cm3": 6.01, "volume_Å3_per_atom": 22.26, "magnetic_order": "none", "dimensions_of_bonding": 3, "is_polar": false, "nearest_neighbours_Å": {"Cu–As": 2.39, "Ba–As": 3.41}, "neighbours": {"Ba": "16 As (8 at 3.41 to 3.54 and 8 at 4.00 to 4.11 Å) and 8 Cu (4 at 3.87 and 4 at 3.93 Å)", "Cu": "4 As (2 at 2.39 and 2 at 2.43 Å) [CuAs₄ tetrahedron, angles 102 to 116°]", "As": "2 Cu at 2.39 and 2.43 Å, 2 As at 2.43 and 2.56 Å and 4 Ba (2 at 3.41 to 3.54 and 2 at 4.00 to 4.11 Å)"}, "shortest_distances_of_other_pairs_Å": {"Cu–Cu": 3.02}, "lowest_mixture_of_other_formulas": [{"formula": "BaCu8As4", "space_group": "I4/m", "share_of_atoms": 0.464, "formation_energy_eV_per_atom": -0.274, "structure_is_from": "the Materials Project"}, {"formula": "Ba3As14", "space_group": "P2_1/c", "share_of_atoms": 0.364, "formation_energy_eV_per_atom": -0.571, "structure_is_from": "the Materials Project"}, {"formula": "BaAs3", "space_group": "C2/m", "share_of_atoms": 0.171, "formation_energy_eV_per_atom": -0.78, "structure_is_from": "the Materials Project"}], "energy_above_that_mixture_meV_per_atom": -1}, "notes_on_the_results": {"notes": ["Through its 16 As, Ba shares faces with 10 Ba and 8 Cu, edges with 4 Ba, and corners with 8 Cu. Through its 4 As, Cu shares faces with 4 Ba, edges with 2 Cu, and corners with 4 Ba.", "The relaxed crystal is itself among the listed phases, one built by analogy with a form of BaCu₂P₄.", "No moments survive from a start with parallel spins.", "It has no gap, as the valence and conduction bands overlap, by at least 0.69 eV."]}, "run_times": {"relaxation_and_ground_state": ["The learned potential PET-MAD, first guess at the structure, which DFT may not use (14 atoms): 15 s on 4 vCPUs (Intel Xeon).", "r²SCAN single point, 3 runs (14 atoms): from 10 s (96 k-points, light settings) to 18 s (48 k-points, spin-polarised) on 4 vCPUs (AMD EPYC), summing to 43 s.", "r²SCAN single point (14 atoms, 320 k-points): 19 s on 16 vCPUs (Intel Xeon).", "r²SCAN relaxation (14 atoms, 160 k-points, 6 steps): 19 s on 16 vCPUs (Intel Xeon).", "r²SCAN single point with band energies, 4 runs (14 atoms, 160 k-points): from 15 s (bands at 24 k-points) to 43 s (bands at 143 k-points) on 16 vCPUs, summing to 99 s.", "Together these used 40 vCPU-minutes."]}}